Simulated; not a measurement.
{"formula": "Sc4P2Se", "space_group": "R-3m", "property": "relaxed structure and formation energy", "method": {"name": "r²SCAN", "program": "dft", "known_error": "On compounds other than oxides and halides in our tests, it missed measured formation enthalpies by 0.06 eV per atom and volumes by 1.6% on average. Its competing phases and elements may have used any of our builds. Put on one zero, their energies agreed within 0.13 meV per atom in nine of ten, but about one magnetic run in fifty ended in another state."}, "notes": ["A learned potential took the relaxation's first steps, and DFT finished it. No distortion of lower symmetry was looked for, except any that an order of spins or orbitals brings, so the crystal may be unstable against one.", "The hull is built from a list of measured and predicted phases of these elements, in the same method. Most of those were relaxed by a learned potential and then loosely by DFT, which in a few left the potential's cell as it was.", "In our tests the cohesive energies of 22 transition metals missed by 0.4 eV per atom on average, and a compound carries its elements' errors in proportion.", "The states at the Fermi level are averaged over about 0.1 eV.", "A label such as Sc1 counts that element's sites, in the structure's order.", "The formation energy is relative to hcp Sc (ferromagnetic in r²SCAN, unlike the real metal; the moments lower that metal by about 40 meV per Sc atom), black P (measured enthalpies usually start from red P or else from white P, which lies higher) and trigonal Se.", "Our list of phases has no other structure of this formula, so none was compared.", "r²SCAN can give a metal moments that are too large, or that the real one lacks, and can choose the wrong order."], "structure": {"cell": {"a": 3.73, "c": 36.287}, "sites": [["Sc", "6c", 0, 0, 0.1282], ["Sc", "6c", 0, 0, 0.2853], ["P", "6c", 0, 0, 0.4213], ["Se", "3a", 0, 0, 0]], "relaxed_in": "r²SCAN", "before_relaxation": {"source": "a calculated one from the Alexandria database", "space_group": "R-3m", "cell": {"a": 3.73, "c": 36.359}, "sites": [["Sc", "6c", 0, 0, 0.1283], ["Sc", "6c", 0, 0, 0.2852], ["P", "6c", 0, 0, 0.4216], ["Se", "3a", 0, 0, 0]]}}, "values": {"formation_energy_eV_per_atom": -1.501, "energy_above_hull_meV_per_atom": 71, "cohesive_energy_eV_per_atom": 5.13, "band_gap_eV": 0.0, "states_at_fermi_level_per_eV_per_atom": 0.48, "unenhanced_sommerfeld_coefficient_mJ_per_K2_per_mol_of_atoms": 1.14, "density_g_per_cm3": 3.65, "volume_Å3_per_atom": 20.82, "magnetic_order": "antiferromagnetic", "kind_of_order_is_decided_in_this_method": true, "net_moment_μB_per_formula_unit": 0.0, "dimensions_of_bonding": 3, "is_polar": false, "nearest_neighbours_Å": {"Sc–P": 2.6, "Sc–Se": 2.77}, "neighbours": {"Sc1": "3 P at 2.60 Å and 6 Sc (3 at 3.53 and 3 at 3.62 Å)", "Sc2": "3 P at 2.60 Å, 3 Se at 2.77 Å and 3 Sc at 3.62 Å [ScP₃Se₃ octahedron, angles 85 to 92°]", "P": "6 Sc at 2.60 Å", "Se": "6 Sc at 2.77 Å"}, "lowest_mixture_of_other_formulas": [{"formula": "Sc2PSe", "space_group": "P6_3/mmc", "share_of_atoms": 0.571, "formation_energy_eV_per_atom": -1.861, "structure_is_by_analogy": true}, {"formula": "Sc3P2", "space_group": "Pnma", "share_of_atoms": 0.238, "formation_energy_eV_per_atom": -1.425, "structure_is_from": "the Materials Project"}, {"formula": "Sc3P", "space_group": "Pnma", "share_of_atoms": 0.191, "formation_energy_eV_per_atom": -0.893, "structure_is_from": "the Materials Project"}], "energy_above_that_mixture_meV_per_atom": 71}, "notes_on_the_results": {"notes": ["Through its 3 P, Sc1 shares edges with 3 Sc, and corners with 9 Sc (Sc–P–Sc 92 to 180°). Through its 3 P and 3 Se, Sc2 shares edges with 12 Sc, and corners with 6 Sc (Sc–P/Se–Sc 180°)."]}, "run_times": {"relaxation_and_ground_state": ["The learned potential PET-MAD, first guess at the structure, which DFT may not use (7 atoms): 10 s on 4 vCPUs (AMD EPYC).", "r²SCAN single point, 8 runs (7 atoms): from 10 s (256 k-points, light settings) to 53 s (675 k-points, spin-polarised) on 4 vCPUs (Intel Xeon), summing to 3.2 min.", "r²SCAN single point, 8 runs (spin-polarised): from 9 s to 34 s (both of those: 14 atoms, 169 k-points, light settings) on 16 vCPUs, summing to 2.4 min.", "r²SCAN relaxation, 2 runs (spin-polarised, 5 steps): 11 s (14 atoms, 169 k-points) and 14 s (7 atoms, 256 k-points) on 16 vCPUs (AMD EPYC).", "r²SCAN single point with band energies (14 atoms, 392 k-points, bands at 91 k-points, spin-polarised): 24 s on 16 vCPUs (AMD EPYC).", "Together these used 65 vCPU-minutes."]}}